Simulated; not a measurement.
{"formula": "ZnMn4F10", "space_group": "R-3m", "property": "phonon spectrum", "method": {"name": "harmonic phonons by finite displacements in r²SCAN+U", "program": "Our DFT code for the forces and phonopy 4.13 for the dynamical matrices, with our own scripts for the force constants, their interpolation and the sums", "known_error": "In our tests of r²SCAN, 11 of 136 crystals with a measured structure had an imaginary mode, and in 7 crystals whose lowest mode was at 20i to 73i cm⁻¹, VASP's lay within 9 cm⁻¹ of it. Those tests had phonopy's usual interpolation, and not this one, which hasn't been tested against measurement. It's least sure for the softest sound waves, which it can make too stiff or too soft, above all in layers, chains or molecules."}, "notes": ["The force constants are from frozen waves at 6 distinct wavevectors, on a superlattice that is at least 7 Å across.", "Its magnetic state has less symmetry than its space group, as has any distortion that comes with it, which can split modes, and where it makes two kinds of one named point, the softer is listed.", "The LO–TO splitting is from Born charges and ε∞ found by perturbation theory in our DFT code with PBEsol+U, on the crystal as relaxed in PBEsol+U, with a U of 3.9 eV on Mn, so the longitudinal modes and the highest frequency are less sure than the rest.", "The optical frequencies at Γ are without the shift of the longitudinal modes.", "The zone's boundary is listed only where a wave doubles the cell.", "A negative frequency is an imaginary one.", "Wavevectors q are in the reciprocal axes of the conventional cell.", "The remaining notes are on the crystal's structure and ground state.", "In our tests on five chlorides and bromides, the gap in r²SCAN with a U was up to 1.5 eV too narrow. We have tested no fluoride, whose gap may be several eV too narrow.", "r²SCAN+U can choose the wrong magnetic order, or give one to a crystal that really has none."], "caution": "Some of these results are doubtful; see the notes after them.", "values": {"has_imaginary_modes": true, "most_imaginary_frequency_cm-1": -118, "most_imaginary_at": "q = (0, 1/2, 1)", "highest_frequency_cm-1": 447, "optical_frequencies_at_gamma_cm-1": [70, 70, 79, 79, 102, 103, 120, 120, 121, 126, 179, 180, 212, 215, 218, 223, 226, 226, 230, 254, 256, 260, 261, 300, 302, 305, 306, 330, 330, 330, 331, 331, 332, 334, 341, 347, 350, 351, 374, 387, 426, 428], "highest_longitudinal_frequency_at_gamma_cm-1": 438, "frequencies_at_zone_boundary_cm-1": {"q = (0, 1/2, 1)": [-118, -27, 74, 88, 88, 120, 124, 126, 128, 135, 138, 142, 146, 146, 152, 162, 173, 186, 190, 202, 221, 233, 240, 244, 245, 256, 258, 278, 281, 292, 314, 316, 341, 344, 358, 363, 366, 367, 382, 382, 389, 394, 424, 426, 446], "q = (1/2, 0, 1/2)": [-115, -25, 22, 88, 102, 119, 122, 124, 126, 128, 146, 148, 152, 158, 161, 167, 169, 180, 197, 198, 206, 209, 229, 255, 262, 271, 271, 275, 276, 287, 295, 336, 341, 342, 356, 356, 366, 369, 372, 389, 393, 408, 408, 430, 446], "q = (0, 0, 3/2)": [39, 39, 42, 42, 61, 66, 88, 89, 105, 105, 118, 118, 177, 177, 179, 180, 217, 221, 233, 235, 236, 241, 244, 273, 274, 287, 289, 318, 319, 321, 321, 330, 332, 334, 335, 336, 341, 347, 350, 350, 366, 399, 411, 435, 444]}, "dispersion_cm-1": {"(ζ, 0, 0)": {"ζ = 0": [0, 0, 0, 70, 72, 79, 79, 103, 106, 120, 120, 121, 127, 179, 197, 212, 215, 222, 226, 226, 230, 253, 256, 260, 261, 300, 302, 304, 306, 330, 330, 330, 331, 331, 332, 334, 341, 347, 350, 351, 374, 387, 426, 426, 428], "ζ = 3/4*": [54, 56, 88, 88, 94, 97, 105, 114, 123, 136, 151, 151, 162, 168, 182, 185, 190, 201, 202, 206, 214, 220, 226, 232, 241, 244, 255, 279, 282, 297, 315, 329, 343, 344, 353, 354, 361, 366, 375, 383, 400, 403, 417, 425, 435], "ζ = 3/2": [-118, -27, 74, 88, 88, 120, 124, 126, 128, 135, 138, 142, 146, 146, 152, 162, 173, 186, 190, 202, 221, 233, 240, 244, 245, 256, 258, 278, 281, 292, 314, 316, 341, 344, 358, 363, 366, 367, 382, 382, 389, 394, 424, 426, 446]}, "(ζ, ζ, 0)": {"ζ = 0": [0, 0, 0, 70, 71, 79, 79, 103, 106, 120, 120, 121, 127, 179, 197, 212, 216, 220, 226, 226, 230, 254, 255, 260, 261, 300, 302, 304, 305, 330, 330, 330, 331, 331, 332, 334, 341, 347, 350, 351, 374, 387, 426, 427, 428], "ζ = 1/3*": [-103, 66, 70, 105, 109, 119, 128, 135, 143, 144, 145, 151, 167, 173, 179, 182, 195, 208, 208, 212, 219, 220, 224, 228, 229, 233, 242, 246, 273, 276, 302, 303, 326, 329, 342, 369, 374, 382, 388, 392, 406, 407, 418, 418, 433], "ζ = 1/2": [-118, -27, 74, 88, 88, 120, 124, 126, 128, 135, 138, 142, 146, 146, 152, 162, 173, 186, 190, 202, 221, 233, 240, 244, 245, 256, 258, 278, 281, 292, 314, 316, 341, 344, 358, 363, 366, 367, 382, 382, 389, 394, 424, 426, 446]}, "(0, 0, ζ)": {"ζ = 0": [0, 0, 0, 70, 71, 79, 79, 102, 103, 120, 120, 121, 127, 179, 180, 212, 218, 222, 225, 226, 230, 254, 256, 260, 261, 300, 302, 305, 306, 330, 330, 330, 331, 331, 332, 334, 341, 347, 350, 351, 374, 387, 422, 428, 438], "ζ = 3/4*": [21, 21, 32, 58, 59, 85, 86, 94, 103, 104, 119, 119, 152, 179, 180, 199, 218, 222, 229, 232, 232, 247, 249, 267, 269, 293, 294, 311, 312, 326, 327, 330, 331, 334, 334, 335, 341, 347, 350, 351, 370, 393, 416, 432, 441], "ζ = 3/2": [39, 39, 42, 42, 61, 66, 88, 89, 105, 105, 118, 118, 177, 177, 179, 180, 217, 221, 233, 235, 236, 241, 244, 273, 274, 287, 289, 318, 319, 321, 321, 330, 332, 334, 335, 336, 341, 347, 350, 350, 366, 399, 411, 435, 444]}}, "density_of_states": {"bin_width_cm-1": 25, "percent_of_modes": [0, 2, 2, 5, 7, 8, 7, 8, 8, 8, 6, 4, 4, 6, 8, 6, 6, 3], "percent_imaginary": 1.6}, "mean_frequency_cm-1": null, "zero_point_energy_meV_per_atom": null, "vibrational_entropy_J_per_K_mol_atoms": null, "isochoric_heat_capacity_J_per_K_mol_atoms": null}, "structure": {"cell": {"a": 3.644, "c": 44.204}, "sites": [["Zn", "3a", 0, 0, 0], ["Mn", "6c", 0, 0, 0.2006], ["Mn", "6c", 0, 0, 0.398], ["F", "6c", 0, 0, 0.0475], ["F", "6c", 0, 0, 0.1497], ["F", "6c", 0, 0, 0.2516], ["F", "6c", 0, 0, 0.3484], ["F", "6c", 0, 0, 0.449]], "relaxed_in": "r²SCAN+U (U = 1.7 eV on Mn)", "starting_structure": "a calculated one from the Alexandria database"}, "ground_state": {"method": "r²SCAN+U", "program": "our DFT code", "energy_above_hull_meV_per_atom": 50, "magnetic_order": "antiferromagnetic"}, "notes_on_the_results": {"notes": ["For the interpolation, each force constant, apart from the dipoles' part, which is summed by Ewald's method, is shared among its pair's periodic images, with weights that fall as the seventh power of their distance, and the shares are then adjusted to meet Born and Huang's conditions of rotational invariance and zero stress. That leaves the modes at the superlattice's own wavevectors as they were calculated.", "There are imaginary modes at 4 of the 6 wavevectors that were calculated. The lowest calculated mode is 118i cm⁻¹ at q = (0, 1/2, 1). It has 97% of its kinetic energy on F. F moves furthest. So the crystal would distort at 0 K, unless zero-point motion prevents it. Heat can make such a structure stable, which harmonic phonons can't show.", "The sums over the modes don't count as values, since they need every mode to be real. With every imaginary mode, which is 1.6% of all, taken as a real one of the same size, the sums over the zone give a mean frequency of 241 cm⁻¹, a zero-point energy of 44.8 meV per atom, and at 298 K an entropy of 26.1 and a heat capacity of 21.9 J/(K·mol of atoms).", "The forces are those of its calculated antiferromagnetic order at 0 K.", "The dispersion's lines are in the reciprocal axes of the conventional cell, and run from Γ up to the wave that doubles the primitive cell. A point with * is interpolated, which is least sure for the lowest branches, and can make a real mode imaginary, or an imaginary one real. At ζ = 0 the longitudinal modes have their shift for that direction. On a superlattice under 10 Å across, a low mode with * can be off by half or more, as one was in our test of HfVGe. The moments make some equivalent directions unlike. Each line is only one of those, and its indices don't say which.", "The remaining notes are on the crystal's structure and ground state.", "In rougher runs, whose k-points may differ, another magnetic order lies only 2.5 meV per Mn above the one that is given, and has a gap in r²SCAN+U that is about 0.4 eV narrower."]}, "run_times": {"this_property": ["Our DFT code, r²SCAN+U single point, 129 runs (spin-polarised): from 12 s (30 atoms, 48 k-points) to 52 s (60 atoms, 24 k-points) on 16 vCPUs, summing to 65 min.", "Our DFT code, PBEsol+U single point (30 atoms, 40 k-points, spin-polarised): 22 s on 4 vCPUs (AMD EPYC).", "Our DFT code, PBEsol+U single point (30 atoms, 120 k-points, spin-polarised): 18 s on 16 vCPUs (AMD EPYC).", "Our DFT code, PBEsol+U relaxation (30 atoms, 40 k-points, spin-polarised, 5 steps): 11 s on 16 vCPUs (AMD EPYC).", "Our DFT code, PBEsol+U single point with band energies, 2 runs (30 atoms, 120 k-points, spin-polarised): 31 s (bands at 72 k-points) and 31 s (bands at 6 k-points) on 16 vCPUs.", "Our DFT code, PBEsol+U DFPT permittivity and Born charges with their ground state (30 atoms, 40 k-points, further k-points of its own for the field's response, spin-polarised): 63 s on 16 vCPUs (AMD EPYC).", "phonopy, phonon spectrum and thermal properties from given force constants (15 atoms): 8 s on 4 vCPUs (AMD EPYC).", "phonopy, phonon spectrum and thermal properties from given force constants (15 atoms): 1.7 min on 1 vCPU (Intel Xeon).", "phonopy, phonon density of states from given force constants (15 atoms): 41 s on 1 vCPU (Intel Xeon).", "phonopy, phonon dispersion from given force constants (15 atoms): 1 s on 1 vCPU (Intel Xeon).", "Together these used 18 vCPU-hours."]}}